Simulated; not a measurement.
{"formula": "BaCaMgSbP", "space_group": "Cmc2_1", "property": "point defect", "of": {"defect": "Li on Mg's site"}, "method": {"name": "r²SCAN+rVV10 supercell at one k-point, searched from several starting structures in PBEsol, corrected for its size, and set against HSE06's band edges", "program": "VASP 6.6.1, with our DFT code for the band edges and the permittivity, and pydefect 0.10.1 for the correction", "known_error": "Twenty-four acceptors' levels were 0.26 eV from measured ones on average, and mostly too deep; formation energies were 0.5 eV off for Schottky and Frenkel pairs, nearly all in halides, and a like calculation of neutral oxygen vacancies was 0.8 eV off."}, "notes": ["Charges from +1 to −1 were calculated, in a supercell of 50 atoms whose images lie 11.8 Å apart. There, at one mean-value k-point, away from Γ, VASP relaxed ten defect structures with PBEsol, and then, with r²SCAN+rVV10, the best at each charge that the defect held. A relaxation stops, often at its first step in the second functional, once it is predicted to gain under 4 meV more in the first or 8 meV in the second, and that gain is counted. One that runs out of steps may have up to 50 meV left. The size correction (after Kumagai and Oba) uses a static permittivity of 13.8 to 16.6 by axis.", "Only the nearest neighbours are listed, so longer bonds may be left out.", "The remaining notes are on the crystal's structure and ground state.", "Without spin–orbit coupling, a narrow gap in r²SCAN+rVV10 of a compound of Sb, Te, Hg or Tl can be too wide as well as too narrow."], "caution": "Some of these results are doubtful; see the notes after them.", "structure": {"cell": {"a": 4.514, "b": 17.364, "c": 7.668}, "sites": [["Ba", "4a", 0, 0.2166, 0], ["Ca", "4a", 0, 0.0333, 0.3654], ["Mg", "4a", 0, 0.4073, 0.1951], ["Sb", "4a", 0, 0.4344, 0.5741], ["P", "4a", 0, 0.1574, 0.6087]], "relaxed_in": "r²SCAN+rVV10", "starting_structure": "a calculated one from the Open Quantum Materials Database"}, "values": {"host_band_gap_eV": 1.3, "stable_charges": [0, -1], "transition_levels": [{"charges": "0/-1", "above_valence_band_eV": 0.04, "below_conduction_band_eV": 1.26, "kind": "shallow acceptor"}], "formation_energy_with_fermi_level_at_valence_band_top_eV": {"0": 1.05, "-1": 1.09}, "formation_energy_with_fermi_level_in_mid_gap_eV": 0.44, "growth_for_these_energies": {"favours_the_defect": "most", "chemical_potentials_from_elements_at_0_K_eV": {"Li": -0.81, "Mg": -0.65}, "in_equilibrium_with": ["the phases into which the crystal would decompose, in its place", "solid BaCaMgP₂ from OQMD", "solid BaCaMgSb₂ (structure by analogy)", "solid Ba₅Sb₄ from the Materials Project", "solid BaCa₂Sb₂ (structure by analogy)", "solid LiBaSb from the Materials Project", "solid CaMg₂P₂ (structure by analogy)"]}}, "ground_state": {"method": "r²SCAN+rVV10", "program": "our DFT code", "energy_above_hull_meV_per_atom": 21, "magnetic_order": "none"}, "notes_on_the_results": {"notes": ["Aligned by the mean electrostatic potential, HSE06's valence-band top lies 0.21 eV below r²SCAN+rVV10's, and its conduction-band bottom 0.09 eV above r²SCAN+rVV10's, whose gap is 1.00 eV with the supercell's settings. These values leave out spin–orbit coupling, which narrows the ground state's gap by 0.08 eV. Unless it is said below, a deep level stays put while those edges move, so its depth changes by that edge's shift.", "The level (0/−1) is shallow: no deeper state of its hole was found by a search that began in PBEsol, and a hydrogen-like model with a calculated band mass of 0.6 free-electron masses binds it by roughly 0.035 eV.", "At a charge of −1, it has 2 P at 2.63 Å and 2 Sb at 2.94 to 2.98 Å, where Mg had 2 P at 2.61 Å and 2 Sb at 2.90 to 2.94 Å.", "These energies put the crystal 21 meV per atom above its competing phases of other formulas, which is within the functional's error, so it is taken as level with them, which narrows the chemical potentials' range or fixes them.", "With the Fermi level at the valence-band top, the formation energy is 3.64 eV at a charge of +1. By these runs that charge is never stable, and in a larger cell the defect may not keep it.", "With the Fermi level less than 0.21 eV below the conduction-band bottom its energy is below zero, so it would form until it had pushed the Fermi level back."]}, "run_times": {"this_property": ["Our DFT code, r²SCAN single point, 2 runs (10 atoms): 9 s (36 k-points) and 18 s (160 k-points) on 4 vCPUs (AMD EPYC).", "Our DFT code, r²SCAN single point with band energies, 2 runs (10 atoms, 36 k-points): 15 s (bands at 17 k-points) and 26 s (bands at 62 k-points) on 4 vCPUs (AMD EPYC).", "Our DFT code, HSE06 single point with band energies (10 atoms, 48 k-points, bands at 1 k-point): 1.9 min on 16 vCPUs (Intel Xeon).", "Our DFT code, r²SCAN single point with band energies (10 atoms, 80 k-points, bands at 4 k-points): 23 s on 4 vCPUs (Intel Xeon).", "Our DFT code, r²SCAN DFPT Γ-point phonons, permittivity and Born charges with their ground state (10 atoms, 80 k-points, 270-point k-mesh for the density and further k-points of its own for the field's response): 2.5 min on 16 vCPUs (Intel Xeon).", "pydefect, finite-size charge corrections, 9 runs: 1 to 3 s each on 4 vCPUs (AMD EPYC), summing to 18 s.", "Its runs, timed or not, include those on the perfect crystal, and any on an element, but not those behind its hull of competing phases."]}}